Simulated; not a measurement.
{"formula": "Sr2Cr2F10·H2O", "space_group": "Cmce", "property": "electric field gradients and quadrupole couplings", "method": {"name": "r²SCAN+U (U = 1 eV on Cr)", "program": "dft", "known_error": "In our tests on 74 crystals, none a known magnet or with a U, 83 quadrupole couplings lay typically 10% from the measured ones, but small ones can be far off, and in four salts with nearly degenerate d orbitals Fe's Mössbauer splittings were mostly 1.6 to 3 times too large."}, "notes": ["The gradients are for atoms at rest. Vzz is the tensor's principal value of largest size. A coupling is the size of eQVzz/h, for the isotope's tabulated quadrupole moment Q (Stone, IAEA, INDC(NDS)-0833, 2021). A site's number counts its element's sites in the structure's order.", "The gradients are those of the magnetic state, whose order, uneven filling of the orbitals or slight distortion can give a site a gradient or an asymmetry that the structure's symmetry forbids. Where it makes a site's atoms differ, the largest is given. An NQR line leaves out the hyperfine field of that order, which would split it.", "Our tests had no ²H. Where water or a CH₃, NH₃ or NH₄ group turns, a measured coupling is an average, and can be far smaller.", "The remaining notes are on the crystal's structure and ground state.", "In our tests on five chlorides and bromides, the gap in r²SCAN with a U was up to 1.5 eV too narrow. We have tested no fluoride, whose gap may be several eV too narrow.", "r²SCAN+U can choose the wrong magnetic order, or give one to a crystal that really has none."], "caution": "Some of these results are doubtful; see the notes after them.", "values": {"sites": {"Sr1": {"Vzz_1e21_V_per_m2": 1.64, "asymmetry": 0.97, "isotope": "87Sr", "quadrupole_coupling_size_MHz": 12.1, "highest_NQR_line_MHz": 1.85}, "Sr2": {"Vzz_1e21_V_per_m2": -4.26, "asymmetry": 0.95, "isotope": "87Sr", "quadrupole_coupling_size_MHz": 31.4, "highest_NQR_line_MHz": 4.84}, "Cr1": {"Vzz_1e21_V_per_m2": 5.26, "asymmetry": 0.09, "isotope": "53Cr", "quadrupole_coupling_size_MHz": 19.1, "highest_NQR_line_MHz": 9.56}, "Cr2": {"Vzz_1e21_V_per_m2": -1.41, "asymmetry": 0.45, "isotope": "53Cr", "quadrupole_coupling_size_MHz": 5.12, "highest_NQR_line_MHz": 2.64}, "O": {"Vzz_1e21_V_per_m2": -13.4, "asymmetry": 0.6, "Vzz_axis": "at 80° to the line to its nearest atom, an H", "isotope": "17O", "quadrupole_coupling_size_MHz": 8.29, "highest_NQR_line_MHz": 2.34}, "H": {"Vzz_1e21_V_per_m2": 3.22, "asymmetry": 0.14, "isotope": "2H", "quadrupole_coupling_size_MHz": 0.223, "highest_NQR_line_MHz": 0.175}, "F1": {"Vzz_1e21_V_per_m2": 13.9, "asymmetry": 0.1}, "F2": {"Vzz_1e21_V_per_m2": 7.71, "asymmetry": 0.21}, "F3": {"Vzz_1e21_V_per_m2": 8.39, "asymmetry": 0.31}, "F4": {"Vzz_1e21_V_per_m2": 6.39, "asymmetry": 0.16}, "F5": {"Vzz_1e21_V_per_m2": 7.93, "asymmetry": 0.36}, "F6": {"Vzz_1e21_V_per_m2": 7.56, "asymmetry": 0.56}, "F7": {"Vzz_1e21_V_per_m2": 7.75, "asymmetry": 0.39}}}, "structure": {"cell": {"a": 7.776, "b": 19.723, "c": 10.746}, "sites": [["Sr", "8e", 0.25, 0.2188, 0.25], ["Sr", "8f", 0, 0.1183, 0.5469], ["Cr", "8e", 0.25, 0.0343, 0.25], ["Cr", "8f", 0, 0.1841, 0.9338], ["O", "8f", 0, 0.085, 0.9546], ["H", "16g", 0.103, 0.0615, 0.9235], ["F", "8f", 0, 0.0308, 0.2128], ["F", "8f", 0, 0.1797, 0.7554], ["F", "8f", 0, 0.1988, 0.1105], ["F", "8f", 0, 0.2191, 0.3998], ["F", "16g", 0.202, 0.1046, 0.3653], ["F", "16g", 0.2104, 0.0339, 0.6271], ["F", "16g", 0.2423, 0.1885, 0.9225]], "relaxed_in": "r²SCAN+U (U = 1 eV on Cr)", "starting_structure": "a measured one from the Crystallography Open Database"}, "ground_state": {"method": "r²SCAN+U", "program": "dft", "energy_above_hull_meV_per_atom": 0, "magnetic_order": "antiferromagnetic", "kind_of_order_is_decided_in_this_method": false}, "notes_on_the_results": {"notes": ["By Löwdin's projections, O's p orbital along the axis of Vzz holds 1.91 electrons, and the two across it 1.56 each on average. These counts move charge from anions to cations, so they compare only between sites with like neighbours, and to about 0.03 electron. In our tests such counts followed large changes of a gradient, but not always those of about 10%.", "Where the asymmetry is near 1, Vzz's sign and axis say little.", "The remaining notes are on the crystal's structure and ground state.", "The magnetic order is undecided, since the lowest states are too close to rank with confidence.", "The gap depends on the order: in r²SCAN+U and on the same k-points, another state, with a net moment of 3.0 μB per formula unit, has a gap that is 0.08 eV narrower."]}, "run_times": {"this_property": ["r²SCAN+U single point with electric field gradients (68 atoms, 48 k-points, spin-polarised): 7.1 min on 16 vCPUs (Intel Xeon).", "r²SCAN+U single point (68 atoms, 48 k-points, spin-polarised): 8.7 min on 16 vCPUs (Intel Xeon).", "Together these used 4.2 vCPU-hours."]}}